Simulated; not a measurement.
{"formula": "Ca2TeI2", "space_group": "R-3m", "property": "one free layer's structure and bands, and the energy to peel it off the crystal", "method": {"name": "r²SCAN+rVV10, with HSE06 for the gap that is marked so", "program": "dft", "known_error": "In our tests its exfoliation energies lay within the wide scatter of measurements for three crystals and 35% under the one measurement for a fourth, the gaps of 11 monolayers were on average a fifth narrower than tunnelling spectra give on a substrate (which itself narrows them), and the ionisation energies of three dichalcogenides were within 0.15 eV of the usual values on a substrate, so that with the narrow gaps their affinities came out 0.4 to 0.6 eV too large, while wide-gap BN's ionisation energy was 1.5 eV too small. Those tests were all without HSE06."}, "notes": ["The layer's other figures leave out spin–orbit coupling.", "The shortest contact between the crystal's layers is I–I.", "The layer was relaxed with about 14 Å of vacuum between its images, keeping its symmetry, and wasn't tested for distortions or unstable vibrations. Its cell is converged to about 0.3% by its stress, with any steps made between relaxations in fixed cells.", "The space group and the ground state are the bulk crystal's, as are the sizes of the errors in the later notes, though their warnings about the method hold for the layer too.", "The remaining notes are on the crystal's structure and ground state.", "The gap in r²SCAN+rVV10 is typically 20 to 30% too narrow, by our tests.", "With spin–orbit coupling a gap in r²SCAN+rVV10 is usually too narrow, so it needn't be nearer the real one than the gap without."], "caution": "Some of these results are doubtful; see the notes after them.", "structure": {"free_layer": {"layer_group_in_its_standard_setting": "p-3m1", "cell": {"a": 4.477, "b": 4.477, "gamma": 120.0}, "columns": ["element", "x", "y", "height_Å"], "atoms": [["Ca", 0.6667, 0.3333, -1.844], ["Ca", 0.3333, 0.6667, 1.844], ["Te", 0.0, 0.0, 0.0], ["I", 0.3333, 0.6667, -3.605], ["I", 0.6667, 0.3333, 3.605]], "relaxed_in": "r²SCAN+rVV10"}, "bulk_crystal": {"cell": {"a": 4.477, "c": 31.881}, "sites": [["Ca", "6c", 0, 0, 0.3912], ["Te", "3a", 0, 0, 0], ["I", "6c", 0, 0, 0.2203]], "relaxed_in": "r²SCAN+rVV10", "starting_structure": "a calculated one, made by putting other elements into a structure from the Materials Project or the Crystallography Open Database and relaxing it with the learned potential PET-OMat"}}, "values": {"exfoliation_energy_meV_per_Å2": 11.2, "exfoliation_energy_meV_per_atom": 39, "layer_band_gap_eV": 2.97, "layer_gap_is_direct": false, "layer_least_direct_gap_eV": 3.69, "layer_valence_top_at": "Γ", "layer_conduction_bottom_at": "M", "layer_band_gap_hse06_eV": 3.46, "layer_band_gap_with_spin_orbit_eV": 2.7, "layer_ionisation_energy_eV": 6.32, "layer_electron_affinity_eV": 3.35, "layer_magnetic_order": "none", "layer_thickness_between_outermost_nuclei_Å": 7.21, "layer_strain_when_freed_percent": 0.0, "layer_spacing_in_the_crystal_Å": 10.63, "shortest_contact_between_layers_Å": 4.29}, "ground_state": {"method": "r²SCAN+rVV10", "program": "dft", "energy_above_hull_meV_per_atom": 1, "magnetic_order": "none"}, "notes_on_the_results": {"notes": ["Where the edges lie is less sure than the gap, since other valleys may come close.", "In HSE06, by the DFT code, at the same positions and without spin–orbit coupling, the layer's gap is 3.46 eV, indirect by 0.76 eV. The crystal's gap in HSE06 is 3.42 eV.", "In the DFT code's r²SCAN+rVV10, the layer's gap is 2.70 eV with spin–orbit coupling and 2.97 eV without."]}, "run_times": {"this_property": ["r²SCAN+rVV10 single point, 6 runs (5 atoms): from 7 s to 12 s (both of those: 75 k-points) on 4 vCPUs (Intel Xeon), summing to 58 s.", "r²SCAN+rVV10 relaxation in a fixed cell, 2 runs (5 atoms, 25 k-points, cell with vacuum): 11 s (2 steps) and 15 s (4 steps) on 4 vCPUs (Intel Xeon).", "r²SCAN+rVV10 single point with band energies, 6 runs (5 atoms, 25 k-points, cell with vacuum): from 18 s (bands at 31 k-points) to 27 s (bands at 51 k-points) on 4 vCPUs (Intel Xeon), summing to 2.1 min.", "HSE06 single point with band energies, 2 runs (5 atoms, bands at 2 k-points): 15 s (36 k-points, cell with vacuum) and 16 s (50 k-points) on 16 vCPUs (AMD EPYC).", "r²SCAN+rVV10+SOC single point with band energies, 2 runs (5 atoms, 25 k-points, cell with vacuum): 5 s (bands at 10 k-points) and 5 s (with a search for the band edges over many further k-points) on 16 vCPUs (AMD EPYC).", "Together these used 25 vCPU-minutes."]}}